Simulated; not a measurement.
{"material": "amorphous SiO₂/largely crystalline HfO₂ with an oxide layer of 75% Sm and 25% Rb", "family": "dipole layers between amorphous silica and largely crystalline hafnia", "design": {"dopant": "Rb", "codopant": "Sm", "share": 75}, "added_cations_1e14_per_cm2": {"Rb": 1.81, "Sm": 5.44}, "method": "Learned potentials made this structure. NEP89 quenched the two films, and PET-MAD relaxed them, and then, with every mass set to 25 u, melted the middle of the stack at 5000 K, held it at 3200 K for 4.5 ps, cooled it to 1400 K in 9 ps and then to 100 K, and relaxed it. r²SCAN in our DFT code at 500 eV (PAW, Γ point, dipole correction) then relaxed it for up to 12 steps, towards 0.12 eV/Å. Atoms tagged 0 stayed where the potentials put them, and those tagged 2 moved as one body. The undoped stacks' and crystalline oxides' values were calculated beforehand in our DFT code, with the same PAW files. A threshold shift is the vacuum step of a blank, which is the same stack with a layer of HfO₂, less this stack's. The learned potential is poor for open 4f shells, so it melted Y in place of Sm, and only the DFT relaxation tells the two apart. There Sm is trivalent, with its 4f electrons held in the core, so their levels are left out of the gap.", "check_against_measurements": "This method missed its check: for six elements, differences between mean shifts were 0.32 V off, where 0.25 was allowed and predicting no change gives 0.44. That supports a large change's direction, and not its size. The other quantities are unchecked. No measured shift was compared for Rb. No measured shift was compared for Sm.", "limits": "There is no silicon channel, gate metal or fixed charge, and the layer was put at the interface by hand. The potentials have no explicit long-range electrostatics. PET-MAD's energies favour large dipoles more than r²SCAN's do, so it probably exaggerates differences between layers. The slab's free faces can set its gap. The melt's height is fixed by an assumed volume for each oxide, which the added thickness mostly repeats.", "note": "This is one small glass. Its step scatters from glass to glass by 0.6 to 1.2 V, depending on the layer, so only the mean of many is a prediction. A state's shares are as our DFT code divides it among the atoms, and another division would give other shares.", "caution": "Some of these results are doubtful; see the notes after them.", "zero_of_the_shifts": "The blank only adds HfO₂ to HfO₂, which should shift nothing, yet its vacuum step lies 0.26 ± 0.05 V from that of the stack with no layer, for an unknown cause. So the zero of these shifts is unsure by about that much, and those from the blank were mostly more negative than the measured ones.", "threshold_shift_of_all_cells_V": {"mean": -0.799, "standard_error": 0.088, "cells": 126, "mean_from_the_stack_with_no_layer": -0.53}, "r2SCAN": {"vacuum_step_hafnia_less_silica_eV": 0.916, "slab_gap_eV": 2.546, "highest_filled_state_shares": {"O": 0.95, "Si": 0.0, "Hf": 0.04, "Sm": 0.01, "Rb": 0.0}, "lowest_empty_state_shares": {"O": 0.57, "Si": 0.43, "Hf": 0.0, "Sm": 0.0, "Rb": 0.0}, "threshold_shift_V": -2.475, "largest_force_left_eV_per_angstrom": 0.105, "dopants": {"Rb": {"effective_coordination_number": 4.87, "oxygen_bond_angstrom": 2.933, "share_of_its_oxygens_on_Si": 0.56, "share_of_its_oxygens_on_Hf": 0.44}, "Sm": {"effective_coordination_number": 5.77, "oxygen_bond_angstrom": 2.337, "share_of_its_oxygens_on_Si": 0.24, "share_of_its_oxygens_on_Hf": 0.68}}, "Si_O_Si_bridges": 45, "oxygens_on_one_Si": 5, "O_O_bonds": 0}, "structure_from_the_learned_potentials": {"cell_angstrom": [10.5, 10.5, 29.0], "elements": "O O Si O O O O Si Si O O Si O O O Si O O Si Si Si O O Si O O O Si O O Si Si O O O O O Si Si O O O Si Si O O Si O O Si O O O O O O O O O Si O Si Si O O O O Si Si O O Si O Hf O Hf O Hf Hf O O Hf Hf O O O O Hf O O O O O O O Hf O Hf O Hf O Hf O O Hf O O Hf O O O Hf O Hf O O O O O Hf O O O Hf O O O O Hf Hf O Hf Hf Hf O O O Hf O O O O O Hf O O Sm O O O Sm O Sm Sm Sm O O O O Sm Rb Rb", "tags": "011101000101001110010010000011001100010010101110111010100001101011110111112211121121222211222112111112122111222222221111121112121221121222211222111111111111111111", "positions_angstrom": [[2.293, 9.936, 7.042], [7.778, 0.647, 9.95], [5.134, 7.902, 13.296], [2.773, 5.475, 10.649], [10.026, 10.475, 7.247], [8.816, 7.292, 11.355], [7.614, 9.796, 5.938], [3.198, 8.731, 6.448], [0.568, 2.601, 8.515], [4.409, 1.462, 12.519], [9.346, 1.275, 5.15], [4.261, 0.05, 11.734], [1.461, 1.271, 8.523], [9.196, 4.045, 5.282], [5.724, 3.664, 12.206], [5.935, 5.71, 9.482], [6.539, 7.547, 12.528], [6.15, 9.936, 8.094], [1.002, 10.329, 7.942], [7.164, 4.03, 11.639], [3.392, 6.002, 7.324], [3.493, 7.612, 7.601], [7.799, 5.178, 12.555], [0.441, 7.893, 5.648], [5.853, 1.203, 6.132], [0.282, 7.858, 7.289], [1.754, 5.787, 7.39], [6.083, 5.442, 6.59], [5.032, 6.656, 10.3], [5.191, 0.151, 10.403], [0.398, 6.431, 8.1], [9.341, 2.633, 6.071], [6.879, 4.648, 10.106], [3.783, 3.138, 10.502], [2.081, 8.043, 5.376], [0.166, 2.857, 6.973], [4.703, 9.292, 5.966], [2.948, 4.221, 9.65], [6.062, 10.117, 6.478], [10.09, 9.16, 5.066], [3.942, 6.969, 12.618], [6.029, 2.026, 8.593], [3.576, 6.796, 11.081], [9.2, 10.286, 5.842], [0.984, 9.47, 9.314], [1.509, 3.761, 9.148], [1.766, 9.214, 10.688], [9.614, 5.577, 7.504], [9.855, 0.871, 11.678], [4.227, 3.04, 12.1], [9.751, 2.44, 9.44], [6.267, 6.156, 8.033], [2.881, 8.053, 10.404], [4.55, 5.86, 6.123], [2.677, 10.381, 11.349], [10.116, 6.56, 5.136], [7.469, 5.895, 5.816], [5.995, 3.833, 6.593], [8.076, 2.392, 7.051], [6.306, 0.554, 9.298], [5.242, 7.63, 14.84], [9.087, 5.544, 5.927], [8.97, 1.602, 10.634], [3.85, 4.76, 8.294], [0.65, 8.527, 11.659], [0.405, 6.165, 12.478], [4.794, 9.428, 12.768], [10.44, 7.042, 11.261], [6.465, 2.39, 7.076], [8.12, 2.788, 11.455], [0.3, 6.613, 9.693], [7.972, 6.804, 12.682], [6.443, 4.614, 20.187], [8.105, 0.725, 19.73], [4.622, 0.472, 21.924], [8.114, 1.733, 23.503], [2.871, 1.743, 19.805], [1.271, 5.977, 19.816], [1.116, 5.668, 16.478], [6.36, 2.884, 23.932], [2.814, 4.436, 16.228], [1.338, 0.231, 16.356], [9.86, 4.319, 22.401], [2.958, 7.16, 20.096], [4.621, 5.721, 21.919], [9.867, 0.443, 23.877], [1.11, 0.477, 21.92], [4.616, 6.981, 23.5], [9.884, 1.859, 20.131], [6.358, 7.158, 20.108], [9.869, 8.134, 23.93], [8.117, 8.449, 22.117], [4.618, 8.448, 22.112], [9.804, 9.824, 20.229], [4.562, 4.818, 18.278], [4.614, 1.733, 23.503], [4.739, 9.862, 18.43], [2.95, 8.636, 18.425], [2.82, 9.51, 16.612], [4.623, 6.006, 19.844], [6.254, 1.811, 19.73], [1.111, 1.734, 23.502], [2.837, 4.605, 20.27], [1.11, 3.201, 22.11], [1.113, 6.984, 23.497], [4.552, 2.297, 17.276], [0.145, 9.817, 15.123], [9.84, 3.213, 18.641], [6.37, 0.443, 23.875], [4.613, 3.195, 22.108], [2.863, 5.692, 23.862], [9.866, 9.571, 22.404], [8.109, 5.727, 21.92], [2.862, 4.314, 22.398], [8.111, 3.2, 22.112], [1.105, 5.724, 21.917], [8.271, 2.049, 18.139], [4.682, 7.401, 18.058], [1.716, 6.985, 18.009], [6.352, 8.587, 18.709], [6.456, 9.834, 20.319], [2.864, 8.131, 23.928], [2.022, 6.787, 15.148], [4.604, 0.736, 19.848], [9.79, 4.551, 20.287], [6.364, 5.692, 23.876], [2.752, 9.782, 20.185], [6.364, 8.133, 23.934], [9.681, 8.413, 18.246], [6.369, 9.567, 22.406], [8.122, 0.476, 21.922], [1.023, 0.593, 19.775], [8.085, 5.873, 19.771], [6.362, 4.318, 22.403], [8.36, 4.663, 18.136], [9.861, 2.885, 23.93], [2.864, 0.442, 23.871], [8.115, 6.981, 23.504], [2.863, 2.883, 23.928], [0.952, 4.558, 18.309], [9.922, 7.056, 19.677], [1.116, 8.451, 22.106], [9.86, 5.693, 23.872], [2.867, 9.567, 22.403], [7.818, 7.216, 18.025], [0.87, 1.782, 17.97], [2.878, 3.343, 18.326], [2.069, 1.658, 15.264], [10.046, 4.74, 15.736], [10.051, 7.346, 16.537], [4.441, 6.098, 16.226], [0.877, 9.648, 18.248], [3.787, 2.73, 15.227], [6.348, 3.411, 18.055], [0.388, 7.807, 14.3], [6.243, 4.866, 16.1], [8.642, 7.173, 14.094], [8.068, 9.737, 18.234], [3.338, 3.682, 13.222], [8.256, 5.88, 16.133], [0.461, 3.366, 13.261], [8.293, 10.289, 13.605]]}, "structure_after_r2SCAN": {"cell_angstrom": [10.5, 10.5, 29.0], "elements": "O O Si O O O O Si Si O O Si O O O Si O O Si Si Si O O Si O O O Si O O Si Si O O O O O Si Si O O O Si Si O O Si O O Si O O O O O O O O O Si O Si Si O O O O Si Si O O Si O Hf O Hf O Hf Hf O O Hf Hf O O O O Hf O O O O O O O Hf O Hf O Hf O Hf O O Hf O O Hf O O O Hf O Hf O O O O O Hf O O O Hf O O O O Hf Hf O Hf Hf Hf O O O Hf O O O O O Hf O O Sm O O O Sm O Sm Sm Sm O O O O Sm Rb Rb", "tags": "011101000101001110010010000011001100010010101110111010100001101011110111112211121121222211222112111112122111222222221111121112121221121222211222111111111111111111", "positions_angstrom": [[2.293, 9.936, 7.042], [7.734, 0.694, 9.997], [5.145, 7.86, 13.231], [2.763, 5.445, 10.628], [10.026, 10.475, 7.247], [8.748, 7.219, 11.177], [7.614, 9.796, 5.938], [3.198, 8.731, 6.448], [0.568, 2.601, 8.515], [4.371, 1.446, 12.488], [9.346, 1.275, 5.15], [4.233, 0.012, 11.733], [1.461, 1.271, 8.523], [9.196, 4.045, 5.282], [5.838, 3.48, 11.887], [6.147, 5.816, 9.539], [6.483, 7.576, 12.323], [6.15, 9.936, 8.094], [1.002, 10.329, 7.942], [7.293, 4.031, 11.604], [3.392, 6.002, 7.324], [3.493, 7.612, 7.601], [7.678, 5.209, 12.625], [0.441, 7.893, 5.648], [5.853, 1.203, 6.132], [0.282, 7.858, 7.289], [1.754, 5.787, 7.39], [6.083, 5.442, 6.59], [5.037, 6.569, 10.283], [5.165, 0.123, 10.398], [0.398, 6.431, 8.1], [9.341, 2.633, 6.071], [7.157, 4.785, 10.104], [3.739, 3.069, 10.428], [2.081, 8.043, 5.376], [0.166, 2.857, 6.973], [4.703, 9.292, 5.966], [2.951, 4.208, 9.612], [6.062, 10.117, 6.478], [10.09, 9.16, 5.066], [3.908, 6.98, 12.568], [6.029, 2.026, 8.593], [3.568, 6.765, 11.034], [9.2, 10.286, 5.842], [0.987, 9.45, 9.292], [1.492, 3.768, 9.132], [1.749, 9.156, 10.67], [9.614, 5.577, 7.504], [9.93, 0.769, 11.549], [4.294, 3.026, 11.987], [9.729, 2.421, 9.385], [6.267, 6.156, 8.033], [2.892, 8.025, 10.337], [4.55, 5.86, 6.123], [2.659, 10.314, 11.35], [10.116, 6.56, 5.136], [7.469, 5.895, 5.816], [5.995, 3.833, 6.593], [8.076, 2.392, 7.051], [6.286, 0.557, 9.31], [5.325, 7.426, 14.73], [9.087, 5.544, 5.927], [9.009, 1.584, 10.611], [3.85, 4.76, 8.294], [0.642, 8.427, 11.613], [0.258, 6.038, 12.397], [4.78, 9.424, 12.8], [10.382, 6.977, 11.212], [6.465, 2.39, 7.076], [8.332, 2.848, 11.486], [0.319, 6.581, 9.67], [7.92, 6.85, 12.554], [6.119, 4.226, 19.77], [7.775, 0.308, 19.35], [4.288, 0.045, 21.516], [7.78, 1.307, 23.095], [2.525, 1.3, 19.526], [0.982, 5.611, 19.431], [0.807, 5.17, 16.105], [6.026, 2.458, 23.524], [2.439, 3.859, 15.856], [1.106, -0.031, 16.056], [9.526, 3.893, 21.993], [2.641, 6.801, 19.727], [4.287, 5.295, 21.511], [9.532, 0.016, 23.469], [0.776, 0.05, 21.512], [4.282, 6.554, 23.092], [9.572, 1.422, 19.745], [6.054, 6.76, 19.676], [9.535, 7.708, 23.522], [7.783, 8.023, 21.709], [4.284, 8.022, 21.704], [9.46, 9.37, 19.795], [4.238, 4.449, 17.849], [4.28, 1.307, 23.095], [4.372, 9.449, 17.945], [2.632, 8.201, 18.005], [2.288, 8.878, 16.049], [4.313, 5.624, 19.441], [5.961, 1.375, 19.405], [0.777, 1.308, 23.094], [2.52, 4.242, 19.879], [0.776, 2.774, 21.703], [0.779, 6.558, 23.089], [4.231, 1.703, 17.106], [-0.313, 9.736, 15.031], [9.5, 2.808, 18.286], [6.036, 0.017, 23.467], [4.279, 2.769, 21.7], [2.529, 5.265, 23.454], [9.532, 9.145, 21.996], [7.775, 5.3, 21.512], [2.528, 3.888, 21.99], [7.777, 2.774, 21.705], [0.771, 5.298, 21.509], [7.981, 1.62, 17.745], [4.38, 6.994, 17.67], [1.596, 6.436, 17.594], [6.02, 8.186, 18.267], [6.082, 9.406, 19.882], [2.53, 7.705, 23.52], [1.911, 6.236, 14.858], [4.284, 0.306, 19.411], [9.408, 4.122, 19.895], [6.03, 5.265, 23.468], [2.467, 9.356, 19.777], [6.03, 7.707, 23.526], [9.361, 8.081, 17.905], [6.035, 9.14, 21.998], [7.788, 0.05, 21.514], [0.735, 0.172, 19.424], [7.78, 5.486, 19.374], [6.028, 3.892, 21.995], [8.06, 4.292, 17.723], [9.527, 2.459, 23.522], [2.53, 0.016, 23.463], [7.781, 6.555, 23.096], [2.528, 2.457, 23.52], [0.56, 4.17, 17.938], [9.639, 6.647, 19.256], [0.782, 8.025, 21.698], [9.526, 5.266, 23.464], [2.533, 9.141, 21.995], [7.543, 6.852, 17.624], [0.581, 1.4, 17.596], [2.523, 2.925, 18.014], [2.01, 1.128, 14.784], [9.72, 4.326, 15.288], [9.909, 6.93, 16.257], [4.065, 5.677, 15.781], [0.639, 9.233, 17.909], [3.77, 2.282, 14.959], [6.062, 2.998, 17.722], [0.402, 7.722, 14.28], [5.881, 4.258, 15.604], [8.568, 7.287, 13.923], [7.726, 9.365, 17.829], [3.508, 3.767, 13.115], [7.909, 5.517, 15.678], [0.584, 3.197, 13.05], [8.114, 10.38, 13.547]]}, "notes_on_the_results": {"known_limit": "Where our DFT code holds a lanthanide's 4f shell in the core, it uses pslibrary's PAW files with an added f projector. That projector was set by agreement with VASP, so a repeat in VASP isn't wholly independent. "}, "run_times": ["melt and quench of 2 cells with the learned potential PET-MAD, 64 runs (162 atoms): 2,104 to 6,999 s each on 4 vCPUs (AMD EPYC, Intel Xeon).", "r²SCAN relaxation in our DFT code, 127 runs (162 atoms): 196 to 1,359 s each on 16 vCPUs (AMD EPYC, Intel Xeon).", "HSE06 single point in our DFT code, 4 runs (162 atoms): 490 to 1,117 s each on 16 vCPUs (AMD EPYC, Intel Xeon)."]}